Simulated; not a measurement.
{"molecule": "TaCl4(OiPr)", "what": "The cross section and rate for the ionisation of tetrachloro(isopropoxo)tantalum by electrons, with its polarisability, in the gas", "formula": "C3H7Cl4OTa", "ligands": {"OiPr": "isopropoxo"}, "about": "Each species is calculated as one molecule in vacuum, in its lowest form found. Molecules are chosen to fill series, and some have never been made.", "series": ["The ions of MCl4(OiPr), in the gas", "The ions of TaCl4X, in the gas", "The ions of TaCl₅₋ₙ(OiPr)ₙ, in the gas"], "method": {"structure": "The lowest form found of the neutral, a singlet, from starts that the learned potential OrbMol-v2 proposed. It was relaxed in ωB97X-D3(BJ), in PySCF.", "cross_section": "The binary-encounter-Bethe (BEB) model of Kim and Rudd (Phys. Rev. A 50, 3954), a formula with no fitted constant, on the binding and kinetic energies of Hartree–Fock orbitals from PySCF 2.15.1. Those are in def2-TZVP. The level with the largest share (82%) of the orbital that ωB97X-D3(BJ)'s ion lacks is moved to ωB97M-V's vertical ionisation energy, as is any that lies above that, and the others keep Hartree–Fock's energies, which are often too deep. The rates depend strongly on those levels, so they're rougher than the peak. It's the total over all the ions that a collision gives, but leaves out excitation followed by autoionisation. Orbitals of like energies are listed together. Atoms beyond Ne have that basis uncontracted, and SBKJC core potentials, after Huo and Kim (Chem. Phys. Lett. 319, 576). Ionisation from those cores is left out.", "on_G₀W₀'s_levels": "The same sum, on ωB97X-D3(BJ)'s orbitals in that basis, with their binding energies from PySCF's G₀W₀ (density-fitted, by analytic continuation), and with no level moved. Each estimates a band of the photoelectron spectrum, without spin–orbit coupling, though beyond about 20 eV a real band often breaks up into satellites. Levels that DFT puts deeper than 40 eV only keep DFT's energies, and are marked so. A level's make-up is Löwdin's, in the free atoms' orbitals.", "dipole_and_polarisability": "ωB97M-V without its VV10 term, in PySCF, with all electrons in x2c-TZVPPall and diffuse functions. The polarisability is the electronic part alone, from the dipole in small static fields."}, "checks_against_measurements": ["On 1 measured peak cross section of a transition metal's compound, BEB on Hartree–Fock's levels is off by 0.30 Å² (2.0%), but that is too few to judge. BEB on G₀W₀'s levels is off by 9.7%.", "The rates, and the cross sections away from the peak, aren't checked.", "On 23 measured first photoelectron bands of transition metals' compounds (mostly closed shells), G₀W₀ is off by a mean of 0.25 eV (2.6%) and at most 0.7 eV, which passes the limit of 5% that was set beforehand. Their deeper levels aren't checked.", "On 16 measured polarisabilities (of hydrides, halides, three metallocenes and OsO4), ωB97M-V is off by a mean of 0.31 Å³ (3.6%), which passes the limit of 6% that was set beforehand, as do its trends. It had no case like this one, so this counts as unchecked."], "vertical_ionisation_energy_eV": {"ωB97M-V": 10.79, "PBE0-D3(BJ)": 10.27, "r²SCAN-D4": 9.96, "B2GP-PLYP-D3(BJ)": 10.7}, "Hartree–Fock_orbitals_[binding_eV,kinetic_eV,electrons]": [[11.8, 25.7, 2, "moved to the ionisation energy"], [12.2, 25.7, 4], [12.4, 25.0, 2], [12.6, 32.0, 2], [13.0, 32.1, 2], [13.5, 30.0, 2], [13.7, 33.0, 2], [13.9, 25.5, 2], [14.2, 23.4, 2], [14.5, 29.6, 2], [14.8, 20.7, 2], [15.2, 29.2, 4], [15.5, 28.8, 2], [15.5, 32.3, 2], [15.8, 23.5, 2], [16.1, 38.3, 2], [17.8, 41.2, 2], [18.0, 37.0, 2], [19.6, 39.6, 2], [22.9, 42.4, 2], [26.3, 35.3, 2], [29.2, 16.4, 4], [29.2, 40.1, 2], [29.9, 15.6, 4], [37.6, 71.8, 2], [53.5, 46.6, 6], [92.5, 36.2, 2], [306.8, 435.9, 6], [561.1, 794.4, 2]], "BEB_cross_section_Å²": {"12 eV": 0.151, "15 eV": 1.92, "20 eV": 7.47, "30 eV": 15.5, "50 eV": 22.4, "70 eV": 24.0, "100 eV": 23.5, "200 eV": 18.7, "500 eV": 11.0, "1000 eV": 6.68}, "its_peak": {"eV": 76, "Å²": 24.0}, "BEB_rate_coefficient_for_Maxwellian_electrons_m³_per_s": {"kT = 2 eV": {"value": 2.8e-16, "with_the_methods'_highest_and_lowest_ionisation_energies": [2.8e-16, 3.4e-16]}, "kT = 3 eV": {"value": 3.1e-15, "with_the_methods'_highest_and_lowest_ionisation_energies": [3.1e-15, 3.4e-15]}, "kT = 5 eV": {"value": 2.5e-14, "with_the_methods'_highest_and_lowest_ionisation_energies": [2.5e-14, 2.6e-14]}, "kT = 10 eV": {"value": 1.5e-13, "with_the_methods'_highest_and_lowest_ionisation_energies": [1.5e-13, 1.5e-13]}}, "on_G₀W₀'s_levels": {"G₀W₀_levels_[binding_eV,kinetic_eV,electrons,make-up]": [[10.8, 26.1, 2, "100% Cl 3p"], [11.3, 27.2, 6, "92% Cl 3p"], [11.5, 32.8, 2, "80% Cl 3p"], [11.8, 35.2, 2, "65% Cl 3p, 20% O 2p"], [12.5, 31.4, 4, "53% Cl 3p, 22% C 2p"], [12.9, 24.5, 4, "74% Cl 3p"], [13.5, 21.2, 2, "75% Cl 3p, 24% Ta 5d"], [13.5, 31.1, 2, "41% C 2p, 28% Cl 3p"], [14.0, 30.0, 4, "43% Cl 3p"], [14.3, 23.6, 2, "78% Cl 3p"], [14.3, 33.5, 2, "35% C 2p, 24% H 1s"], [14.6, 29.3, 2, "55% C 2p, 31% H 1s"], [14.6, 37.7, 2, "32% O 2p, 30% C 2p"], [15.9, 39.6, 2, "40% C 2p, 35% O 2p"], [16.5, 35.6, 2, "54% C 2p"], [17.7, 38.9, 2, "43% C 2p, 30% O 2p"], [20.4, 44.3, 2, "25% C 2s, 24% H 1s"], [23.4, 36.2, 2, "48% C 2s, 31% H 1s"], [24.4, 16.6, 4, "88% Cl 3s"], [24.7, 16.2, 2, "94% Cl 3s"], [25.2, 15.1, 2, "81% Cl 3s"], [25.4, 41.7, 2, "49% C 2s"], [31.6, 71.7, 2, "64% O 2s"], [48.1, 46.4, 6, "97% Ta 5p", "DFT's"], [82.6, 36.6, 2, "98% Ta 5s", "DFT's"], [280.8, 435.5, 6, "99% C 1s", "DFT's"], [524.8, 793.8, 2, "100% O 1s", "DFT's"]], "BEB_cross_section_Å²": {"12 eV": 0.426, "15 eV": 3.5, "20 eV": 10.2, "30 eV": 19.3, "50 eV": 26.6, "70 eV": 28.0, "100 eV": 27.1, "200 eV": 21.3, "500 eV": 12.4, "1000 eV": 7.47}, "its_peak": {"eV": 72, "Å²": 28.0}, "BEB_rate_coefficient_for_Maxwellian_electrons_m³_per_s": {"kT = 2 eV": 4.7e-16, "kT = 3 eV": 4.7e-15, "kT = 5 eV": 3.5e-14, "kT = 10 eV": 1.9e-13}, "agreement": "Its first level, at 10.84 eV, is within 1% of ωB97M-V's vertical ionisation energy. Its peak is 16% above that on Hartree–Fock's levels, and its rate at kT = 3 eV is 52% above theirs."}, "in_ωB97M-V": {"dipole_moment_D": 4.18, "mean_polarisability_Å³": 21.4}, "atoms_in_ωB97X-D3(BJ)_Å": "Ta 0.000 0.000 0.000; Cl 1.049 1.801 1.072; Cl -0.679 -0.753 2.060; Cl -0.936 -1.892 -0.981; Cl 1.983 -0.444 -1.069; C -1.311 2.831 -2.540; C -1.572 2.503 -1.080; C -3.032 2.591 -0.673; O -1.120 1.155 -0.835; H -0.243 2.720 -2.779; H -1.605 3.872 -2.743; H -1.893 2.167 -3.196; H -0.951 3.139 -0.427; H -3.392 3.623 -0.804; H -3.648 1.923 -1.295; H -3.160 2.310 0.383", "run_times": ["ωB97X-D3(BJ) relaxations of a neutral species, with its vibrations, and its single points in four functionals and with spin–orbit coupling, and its ions at that structure, its Hartree–Fock orbitals and its dipole in small fields, in PySCF (16 atoms): 1,627 s on 16 vCPUs (AMD EPYC).", "ωB97X-D3(BJ) single points of a neutral and its cation, with the neutral's Hartree–Fock orbitals and G0W0 levels, in PySCF (16 atoms): 303 s on 16 vCPUs (AMD EPYC)."]}